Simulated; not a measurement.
{"formula": "La2ZrAu3Al4", "space_group": "P-4m2", "property": "Bader charges", "method": {"name": "r²SCAN, with Bader's analysis of the density", "program": "our DFT code", "known_error": "In our tests on over 100 crystals, our DFT code's and VASP's mean charges of an element differed by 0.01 e in the median, and by about 0.3 e at most, in perchlorates, where our DFT code's match a calculation with all the electrons."}, "notes": ["Sites are numbered by element in the order of the structure's list, and are given only where an element's atoms differ by 0.05 e or more.", "A Bader charge is not an oxidation state: in a salt it's usually smaller, and in an alloy it also counts how the atoms share the space.", "Our own script averages the atoms' charges, and gives any maximum of the density on a bond between two like atoms of a non-metal or metalloid to those atoms.", "Electrons between the atoms, as in an electride, count as an atom's unless the density has a maximum there.", "The values leave out spin–orbit coupling."], "structure": {"cell": {"a": 4.374, "c": 11.315}, "sites": [["La", "2g", 0, 0.5, 0.2559], ["Zr", "1a", 0, 0, 0], ["Au", "1b", 0.5, 0.5, 0], ["Au", "2g", 0, 0.5, 0.6235], ["Al", "1c", 0.5, 0.5, 0.5], ["Al", "1d", 0, 0, 0.5], ["Al", "2g", 0, 0.5, 0.8486]], "relaxed_in": "r²SCAN", "starting_structure": "a calculated one from the Alexandria database"}, "values": {"mean_charges_e": {"La": 1.51, "Zr": 1.04, "Au": -2.63, "Al": 0.96}, "charges_of_unlike_sites_e": {"Au1": -2.09, "Au2": -2.9, "Al1": 1.63, "Al2": 1.6, "Al3": 0.3}, "mean_basin_volumes_Å3": {"La": 23.0, "Zr": 18.3, "Au": 33.7, "Al": 12.8}}, "ground_state": {"method": "r²SCAN", "program": "our DFT code", "energy_above_hull_meV_per_atom": 79, "magnetic_order": "none"}, "run_times": {"this_property": ["Our DFT code, r²SCAN single point with Bader charges (10 atoms, 384 k-points): 31 s on 4 vCPUs (AMD EPYC)."]}}